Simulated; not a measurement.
{"formula": "C16H16ClNO4", "space_group": "Cc", "property": "point defect", "of": {"defect": "C vacancy", "site_is_one_of": [["C", "4a", 0, 0.0474, 0], ["C", "4a", -0.0075, 0.3973, 0.7584], ["C", "4a", -0.0087, 0.3526, 0.8731], ["C", "4a", 0.0536, 0.1504, 0.1468], ["C", "4a", 0.0496, 0.2449, 0.0765], ["C", "4a", 0.0852, 0.1075, 0.2801], ["C", "4a", 0.0858, 0.201, 0.2282], ["C", "4a", 0.1329, 0.4238, 0.7943], ["C", "4a", 0.131, 0.334, 0.0208], ["C", "4a", 0.1445, 0.1156, 0.4947], ["C", "4a", 0.1478, 0.2095, 0.4417], ["C", "4a", 0.1762, 0.1665, 0.5753], ["C", "4a", 0.272, 0.4064, 0.9435], ["C", "4a", 0.2709, 0.3612, 0.0545], ["C", "4a", 0.3137, 0.0479, 0.6662], ["C", "4a", 0.2986, 0.2194, 0.869]]}, "method": {"name": "r²SCAN+rVV10 supercell at one k-point, searched from several starting structures in PBEsol, corrected for its size, and set against HSE06's band edges", "program": "VASP 6.6.1, with our DFT code for the band edges and the permittivity, and pydefect 0.10.1 for the correction"}, "notes": ["Only the nearest neighbours are listed, so longer bonds may be left out.", "The remaining notes are on the crystal's structure and ground state.", "In a crystal of molecules, the gap in r²SCAN+rVV10 was typically 35 to 45% narrower than by G₀W₀ in our tests."], "caution": "Some of these results are doubtful; see the notes after them.", "structure": {"cell": {"a": 9.145, "b": 25.448, "c": 6.933, "beta": 111.34}, "sites": [["C", "4a", 0, 0.0474, 0], ["C", "4a", -0.0075, 0.3973, 0.7584], ["C", "4a", -0.0087, 0.3526, 0.8731], ["C", "4a", 0.0536, 0.1504, 0.1468], ["C", "4a", 0.0496, 0.2449, 0.0765], ["C", "4a", 0.0852, 0.1075, 0.2801], ["C", "4a", 0.0858, 0.201, 0.2282], ["C", "4a", 0.1329, 0.4238, 0.7943], ["C", "4a", 0.131, 0.334, 0.0208], ["C", "4a", 0.1445, 0.1156, 0.4947], ["C", "4a", 0.1478, 0.2095, 0.4417], ["C", "4a", 0.1762, 0.1665, 0.5753], ["C", "4a", 0.272, 0.4064, 0.9435], ["C", "4a", 0.2709, 0.3612, 0.0545], ["C", "4a", 0.3137, 0.0479, 0.6662], ["C", "4a", 0.2986, 0.2194, 0.869], ["H", "4a", 0.0083, 0.1453, -0.019], ["H", "4a", 0.0742, 0.0647, 0.9237], ["H", "4a", 0.1709, 0.249, 0.5027], ["H", "4a", 0.2418, 0.2839, 0.2629], ["H", "4a", 0.209, 0.25, 0.8272], ["H", "4a", 0.3142, 0.0137, 0.7605], ["H", "4a", 0.3244, 0.0356, 0.5214], ["H", "4a", 0.3469, 0.2144, 0.0363], ["H", "4a", 0.3802, 0.4276, 0.9711], ["H", "4a", 0.3798, 0.3461, 0.1657], ["H", "4a", 0.4111, 0.074, 0.7502], ["H", "4a", 0.3921, 0.2303, 0.8142], ["H", "4a", 0.3808, 0.437, 0.4321], ["H", "4a", 0.3844, 0.0889, 0.1412], ["H", "4a", 0.3821, 0.1676, 0.3474], ["H", "4a", 0.4986, 0.495, 0.4822], ["O", "4a", 0.0632, 0.0568, 0.2185], ["O", "4a", 0.1664, 0.0741, 0.6263], ["O", "4a", 0.2336, 0.1698, 0.7843], ["O", "4a", 0.4478, 0.2594, 0.4016], ["N", "4a", 0.1378, 0.2891, 0.1421], ["Cl", "4a", 0.1372, 0.4792, 0.6494]], "relaxed_in": "r²SCAN+rVV10", "starting_structure": "a measured one from the Crystallography Open Database"}, "values": {"stable_charges": null, "transition_levels": null, "formation_energy_with_fermi_level_at_valence_band_top_eV": null, "formation_energy_with_fermi_level_in_mid_gap_eV": null}, "ground_state": {"method": "r²SCAN+rVV10", "program": "our DFT code", "energy_above_hull_meV_per_atom": 265, "magnetic_order": "none"}, "notes_on_the_results": {"notes": ["Charges from +2 to −2 were calculated, in a supercell of 152 atoms whose images lie 9.1 Å apart. There, at one mean-value k-point, away from Γ, VASP relaxed 16 defect structures with PBEsol, and then, with r²SCAN+rVV10, the best at each charge that the defect held. A relaxation stops, often at its first step in the second functional, once it is predicted to gain under 4 meV more in the first or 8 meV in the second, and that gain is counted. One that runs out of steps may have up to 50 meV left. The size correction (after Kumagai and Oba) uses a static permittivity of 2.8 to 3.8 by axis. Of the 16 sites that C has, only three were calculated.", "The band edges are HSE06's, by our DFT code, 4.0 eV apart. Aligned by the mean electrostatic potential, HSE06's valence-band top lies 0.43 eV below r²SCAN+rVV10's, and its conduction-band bottom 0.36 eV above r²SCAN+rVV10's, whose gap is 3.18 eV with the supercell's settings. Unless it is said below, a deep level stays put while those edges move, so its depth changes by that edge's shift.", "The defect's levels aren't settled, since at a charge of +2 the whole cell rearranged. Started from the same rearrangement, the perfect supercell gains nothing that matters in PBEsol, so the rearrangement is the defect's own, and reaches too far for this cell.", "The study goes on without counting those runs of the defect, so none of the numbers below is settled. That leaves no calculated state at a charge of +2, though one there may be stable. It may lie far lower, so any formation energy below may be far too high, and any charge beyond those that were calculated is a guess. As the Fermi level rises through the gap, the defect's charge goes from 0 to −2. (0/−2) lies 3.76 eV above the valence-band top and 0.21 eV below the conduction-band bottom. It takes more than one electron at once (negative U), and there the charge −1 lies 0.51 eV higher.", "At a charge of 0, one H atom nearby moves 1.6 Å, into the empty site, and then has 1 O at 0.97 Å, while 2 other H atoms move 0.9 to 1.2 Å, and 4 atoms have between them formed 1 H–H bond of 0.77 Å and 1 H–O bond of 0.97 Å. At a charge of −2, one H atom nearby moves 1.3 Å away from the site, and then has 1 C at 1.10 Å, while 5 other H atoms move 0.7 to 1.2 Å, and 6 atoms have between them formed 1 H–H bond of 0.74 Å, 1 H–O bond of 1.01 Å and 1 C–H bond of 1.10 Å.", "Formation energy, not settled: 0.11 eV with the Fermi level in mid-gap (0.11 eV at the valence-band top and −0.32 eV at the conduction-band bottom), with a chemical potential, counted from the element at 0 K, of 0.00 eV for C, in equilibrium with elemental C and solid CH₄ from the Materials Project. By these energies the crystal can't form from Cl₂, H₂, N₂ and O₂ at 1000 K and 1 bar (−1.20 eV for Cl, −0.71 eV for H, −1.03 eV for N and −1.10 eV for O), so, of the growths that its competing phases allow, the one that needs the least of those gases is taken, whether or not it is the best. Where the energy is below zero, the defect would form until it had moved the Fermi level. These energies put the crystal 265 meV per atom above its competing phases of other formulas, so it is taken as level with them, which narrows the chemical potentials' range or fixes them.", "At a charge of +2 at least one starting structure didn't settle, or rearranged the whole cell, and is left out. It didn't settle on every site, so a lower one may have been missed. That near the conduction-band bottom, and at so high a charge, (0/−2) may not lie in the gap at all, given the error of the correction for the cell's size."], "on_the_method": {"known_error": "This sort of defect wasn't checked systematically, but donors' levels deeper than 0.1 eV were 0.4 eV from measured ones on average, and anion vacancies' 0.6 eV; formation energies were 0.5 eV off for Schottky and Frenkel pairs, nearly all in halides, and a like calculation of neutral oxygen vacancies was 0.8 eV off."}}, "run_times": {"this_property": ["Our DFT code, r²SCAN single point, 2 runs (76 atoms): 19 s (15 k-points) and 37 s (48 k-points) on 16 vCPUs (Intel Xeon).", "Our DFT code, r²SCAN single point with band energies, 3 runs (76 atoms): from 22 s (40 k-points, bands at 4 k-points) to 80 s (15 k-points, bands at 55 k-points) on 16 vCPUs, summing to 2.9 min.", "Our DFT code, HSE06 single point with band energies (76 atoms, 6 k-points, bands at 6 k-points): 6.5 min on 16 vCPUs (Intel Xeon).", "Our DFT code, r²SCAN DFPT Γ-point phonons, permittivity and Born charges with their ground state (76 atoms, 15 k-points, further k-points of its own for the field's response): 6.4 min on 16 vCPUs (Intel Xeon).", "pydefect, finite-size charge corrections, 17 runs: 1 to 4 s each on 4 vCPUs (AMD EPYC), summing to 43 s.", "Its runs, timed or not, include those on the perfect crystal, and any on an element, but not those behind its hull of competing phases."]}}